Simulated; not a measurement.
{"formula": "KGdZnSe3", "space_group": "Cmcm", "property": "refractive index and optical absorption", "method": {"name": "r²SCAN+rVV10 by independent particles, moved to HSE06's gap, without excitons, local fields, phonons or spin–orbit coupling", "program": "dft", "known_error": "We have no test on magnets, and in our tests on 54 other crystals with direct gaps over 1.2 eV, it missed the refractive index measured below the gap by 3% on average."}, "notes": ["In a magnet one shift for all transitions is crude, and those within an ion's own shell, which colour many such crystals, are missing. r²SCAN+rVV10 misplaces the f levels of Gd, so the transitions from or to them are unreliable.", "The onsets share the error of HSE06's gap. In our tests on 150 semiconductors to which it gave 1 to 4 eV, HSE06 missed the measured gap by 0.3 eV on average, and was up to about 1 eV too narrow in ionic ones.", "The remaining notes are on the crystal's structure and ground state.", "The gap in r²SCAN+rVV10 is typically 20 to 30% too narrow, by our tests.", "r²SCAN+rVV10 can choose the wrong magnetic order, or give one to a crystal that really has none."], "values": {"refractive_index_at_long_wavelengths": 2.34, "electronic_permittivity": 5.49, "refractive_index_at_589_nm": 2.49, "refractive_index_at_589_nm_by_polarisation": {"along a": 2.54, "along b": 2.38, "along c": 2.54}, "birefringence_at_long_wavelengths": 0.119, "birefringence_at_589_nm": 0.158, "abbe_number": 12, "onset_of_direct_absorption_at_1_per_μm_eV": 3.2, "onset_above_band_gap_eV": 0.2, "onset_of_direct_absorption_at_10_per_μm_eV": 3.46, "direct_absorption_at_589_nm_per_μm": 0, "efficiency_of_an_ideal_solar_cell_0.5_μm_thick_by_direct_absorption_percent": 2.8}, "structure": {"cell": {"a": 4.128, "b": 14.38, "c": 10.968}, "sites": [["K", "4c", 0, 0.2537, 0.25], ["Gd", "4a", 0, 0, 0], ["Zn", "4c", 0, 0.5381, 0.25], ["Se", "4c", 0, 0.9339, 0.25], ["Se", "8f", 0, 0.3694, 0.5655]], "relaxed_in": "r²SCAN+rVV10", "starting_structure": "a calculated one from the Alexandria database"}, "ground_state": {"method": "r²SCAN+rVV10", "program": "dft", "energy_above_hull_meV_per_atom": 19, "magnetic_order": "antiferromagnetic"}, "notes_on_the_results": {"notes": ["Every transition is moved up by 0.49 eV, which makes the least direct gap 3.03 eV, as in HSE06. The band gap in HSE06 is 3.00 eV, and without phonons nothing is absorbed between the two.", "The transition across r²SCAN+rVV10's least direct gap is weak: its Kane energy 2|p|²/m is 0.29 eV, as a mean over polarisations (0.87 along a, 0.00 along b and 0.00 along c). The first transition at that point whose mean Kane energy is 1 eV or more lies 0.18 eV higher.", "The polarisations' onsets lie close together: their spread, from where one reaches 1 per μm to where all do, is 0.04 eV.", "Up to 10 eV, the mean ε₂, smoothed by 0.1 eV, has peaks of 7.4 at 4.6 eV, 7.5 at 5.3 eV and 7.3 at 6.3 eV.", "Sunlight (AM1.5G) offers 1.9 mA/cm² above the band gap of 3.00 eV, of which a film 500 nm thick on a mirror, with no reflection at its front, absorbs 1.1. With only the radiative loss of a perfect absorber with that gap, a film's efficiency would be 2.8%."]}, "run_times": {"this_property": ["HSE06 single point with band energies (24 atoms, 12 k-points, bands at 7 k-points, spin-polarised): 76 s on 32 vCPUs (Intel Xeon).", "PBEsol+U single point (24 atoms, 4 k-points, spin-polarised): 15 s on 4 vCPUs (Intel Xeon).", "HSE06 single point (24 atoms, 12 k-points, spin-polarised): 42 s on 32 vCPUs (Intel Xeon).", "r²SCAN+rVV10 single point with independent-particle optics (24 atoms, 72 k-points, 338 bands, k·p interpolation between the k-points, spin-polarised): 6.7 min on 16 vCPUs (Intel Xeon).", "r²SCAN+rVV10 single point with independent-particle optics (24 atoms, 72 k-points, 1 k-point for the optics, 98 empty bands, spin-polarised): 1.9 min on 16 vCPUs (Intel Xeon).", "Together these used 3.4 vCPU-hours."]}}